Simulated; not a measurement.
{"formula": "Ba3Tb2P4S16", "space_group": "Pbcn", "property": "the gap and the moments in a hybrid functional", "method": {"name": "a hybrid functional, starting from the crystal as relaxed in r²SCAN", "program": "dft", "settings": {"hybrid": "PBE0"}, "run_in": "PBE0", "as_run": ["The DFT code calculated the crystal as relaxed in r²SCAN, with no atom moved, in PBE0, which has 25% exact exchange at every range, with the rest of exchange and correlation from PBE."], "in_general": "Bands and any moments are made self-consistent in the hybrid from the ground state's magnetic order, with atoms held and without spin–orbit coupling. The less a crystal screens, the more exact exchange it needs. In our tests against 125 nonmagnetic solids' measured gaps, HSE06 was mostly nearer where PBE0 gave under 5 eV, which averaged 0.5 too wide. PBE0 was nearer above. Beyond 6.5 eV both fell short. The DFT code gives the levels and the moments, and our own scripts find the band edges among them.", "caveats": ["The 4f electrons of Tb are held in the core, so these bands lack their levels, some of which may really lie inside a gap.", "Our PAW files hold the 4f electrons of Tb in the core, as those of a trivalent ion, so its 4f moments and levels are left out unless a method treats that shell by name."]}, "notes": ["The DFT code calculated the crystal as relaxed in r²SCAN, with no atom moved, in PBE0, which has 25% exact exchange at every range, with the rest of exchange and correlation from PBE.", "The 4f electrons of Tb are held in the core, so these bands lack their levels, some of which may really lie inside a gap."], "structure": {"cell": {"a": 19.291, "b": 10.359, "c": 12.725}, "sites": [["Ba", "4c", 0, 0.1171, 0.25], ["Ba", "8d", 0.2272, 0.2107, 0.6082], ["Tb", "8d", 0.0735, 0.372, 0.8875], ["P", "8d", 0.1028, 0.4956, 0.1399], ["P", "8d", 0.131, 0.0625, 0.9515], ["S", "8d", 0.017, 0.388, 0.0996], ["S", "8d", 0.0322, 0.1192, 0.9147], ["S", "8d", 0.0688, 0.3204, 0.6691], ["S", "8d", 0.1467, 0.0695, 0.1119], ["S", "8d", 0.1498, 0.1151, 0.3943], ["S", "8d", 0.152, 0.4342, 0.2691], ["S", "8d", 0.1677, 0.4945, 0.5147], ["S", "8d", 0.1918, 0.2076, 0.8865]], "relaxed_in": "r²SCAN", "starting_structure": "a measured one from the Crystallography Open Database"}, "values": {"band_gap_by_PBE0_in_eV": 4.12}, "notes_on_the_results": {"notes": ["Band gap (PBE0): 4.12 eV, indirect, from Γ to a point near k = (0.06, 0.19, 0.21). At their nearest, the two edges' k-points lie 0.16 Å⁻¹ apart. The least direct gap is 4.13 eV, at a point near k = (0, 0, 0.17). r²SCAN's own gap is 2.73 eV, and its least direct gap is 2.74 eV. Here k is in the reciprocal axes of the conventional cell."]}, "run_times": {"this_calculation": ["PBE0 single point with band energies (100 atoms, 2 k-points, bands at 2 k-points): 2.2 h on 32 vCPUs (Intel Xeon)."]}}